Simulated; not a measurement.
{"series": "Ir(MeCp)* → Ir* + (MeCp)* (MeCp is methylcyclopentadienyl, C6H7), on the clean faces of conductors", "what_changes": "the face", "about": "These values are gathered from the members' own records, and the series may have further members that aren't given here. A pair of members is compared in the methods that have both. The methods disagree on it if two put it in opposite orders, each by more than any stated margin, and it's otherwise too close to tell if one is within that margin. Signs are counted likewise. A percentage is null where the mean size is within the margin. Agreement between methods doesn't show that they're right.", "quantities": [{"quantity": "the reaction's energy, in eV", "methods_and_checks": ["Plane-wave PAW DFT. rev-vdW-DF2 made the structures and vibrations, from starts that learned potentials proposed, and r²SCAN+rVV10, optB88-vdW and RPBE are single points on those structures. optB88-vdW is close kin to rev-vdW-DF2, so their agreement shows little, and RPBE has no dispersion, so it binds large fragments too weakly. A star marks what is adsorbed. Each fragment is alone in its cell on a clean face, where a film that grows is crowded and rough. Energies are electronic, with no zero-point energy unless they say so. Against 9 binding energies of H, O and small molecules on Ru, Rh and Ir, derived from measurements, the mean absolute error was 0.33 eV (29% of the mean size) in rev-vdW-DF2, 0.49 (43%) in r²SCAN+rVV10, 0.33 (29%) in optB88-vdW and 0.29 (25%) in RPBE. In rev-vdW-DF2, all of them were too strong. RPBE's error is mostly that of NH₃ and two alkanes, which it binds too weakly or not at all. In rev-vdW-DF2, 7 differences between them of over 0.2 eV (0.61 on average) were 25% off, and 100% had the right sign. So rev-vdW-DF2 missed our pass mark (0.2 eV and 25%, with differences under 50% off and 85% right in sign). Trends between faces are barely tested. No measured case had a halogen, a precursor or a large ligand, or was on Mo or a compound. In all 26 whole reactions that were checked against tabulated enthalpies (of metal halides, carbonyls and RuO₄), all four methods put the way from the gaseous precursor to the film too far uphill, by a mean 1.6 to 1.9 eV a molecule (47% to 57% of the mean size). Their spread doesn't show this error, and how it's shared among the steps is unknown."], "members": [{"member": "Ir(100)", "rev-vdW-DF2": -0.06, "r²SCAN+rVV10": -0.05, "optB88-vdW": -0.02, "RPBE": 0.58}, {"member": "Ir(111)", "rev-vdW-DF2": 0.68, "r²SCAN+rVV10": 0.68, "optB88-vdW": 0.75, "RPBE": 1.44}, {"member": "Ir(211)", "rev-vdW-DF2": -0.04, "r²SCAN+rVV10": -0.01, "optB88-vdW": 0.03, "RPBE": 0.18}], "agreement": {"margin": 0.05, "all methods but RPBE": {"on_each_member's_sign": {"agree": 1, "disagree": 0, "too_close_to_tell": 2}, "on_each_pair's_order": {"agree": 2, "disagree": 0, "too_close_to_tell": 1}}, "all methods": {"on_each_member's_sign": {"agree": 1, "disagree": 1, "too_close_to_tell": 1}, "on_each_pair's_order": {"agree": 2, "disagree": 0, "too_close_to_tell": 1}}, "r²SCAN+rVV10 against rev-vdW-DF2": {"on_each_member's_sign": {"agree": 1, "disagree": 0, "too_close_to_tell": 2}, "on_each_pair's_order": {"agree": 2, "disagree": 0, "too_close_to_tell": 1}, "mean_difference": 0.0133, "mean_absolute_difference_as_percent_of_the_mean_size": 5.1, "mean_absolute_difference_in_changes_between_members_as_percent_of_their_mean_size": 4.1}, "optB88-vdW against rev-vdW-DF2": {"on_each_member's_sign": {"agree": 1, "disagree": 0, "too_close_to_tell": 2}, "on_each_pair's_order": {"agree": 2, "disagree": 0, "too_close_to_tell": 1}, "mean_difference": 0.06, "mean_absolute_difference_as_percent_of_the_mean_size": 23.1, "mean_absolute_difference_in_changes_between_members_as_percent_of_their_mean_size": 4.1}, "RPBE against rev-vdW-DF2": {"on_each_member's_sign": {"agree": 1, "disagree": 1, "too_close_to_tell": 1}, "on_each_pair's_order": {"agree": 2, "disagree": 0, "too_close_to_tell": 1}, "mean_difference": 0.54, "mean_absolute_difference_as_percent_of_the_mean_size": 207.7, "mean_absolute_difference_in_changes_between_members_as_percent_of_their_mean_size": 73.0}}}, {"quantity": "the barrier, as the rise from the reactants to the highest of them, the top and the products, in eV", "methods_and_checks": ["Plane-wave PAW DFT. rev-vdW-DF2 made the structures and vibrations, from starts that learned potentials proposed, and r²SCAN+rVV10, optB88-vdW and RPBE are single points on those structures. optB88-vdW is close kin to rev-vdW-DF2, so their agreement shows little, and RPBE has no dispersion, so it binds large fragments too weakly. A star marks what is adsorbed. Each fragment is alone in its cell on a clean face, where a film that grows is crowded and rough. Energies are electronic, with no zero-point energy unless they say so. Against 15 barriers of small molecules on Ru, Rh, Ir and NiAl, derived from measurements (three are those of functionals that match molecular beams, one of them RPBE), the mean absolute error was 0.41 eV (46% of the mean size) in rev-vdW-DF2, 0.50 (55%) in r²SCAN+rVV10, 0.35 (39%) in optB88-vdW and 0.16 (18%) in RPBE. On average rev-vdW-DF2 put the 7 from the gas 0.56 eV (77%) too low, the 5 splittings on the surface 0.29 eV (31%) too low and the 3 recombinations 0.28 eV (22%) too high. In rev-vdW-DF2, 29 differences between them of over 0.2 eV (0.87 on average) were 58% off, and 86% had the right sign. So rev-vdW-DF2 missed our pass mark (0.2 eV and 25%, with differences under 50% off and 85% right in sign). RPBE met it. Trends between faces are barely tested. No measured case had a halogen, a precursor or a large ligand, or was on Mo or a silicide. In all 26 whole reactions that were checked against tabulated enthalpies (of metal halides, carbonyls and RuO₄), all four methods put the way from the gaseous precursor to the film too far uphill, by a mean 1.6 to 1.9 eV a molecule (47% to 57% of the mean size). Their spread doesn't show this error, and how it's shared among the steps is unknown."], "members": [{"member": "Ir(100)", "rev-vdW-DF2": 1.47, "r²SCAN+rVV10": 1.5, "optB88-vdW": 1.47, "RPBE": 2.08}, {"member": "Ir(111)", "rev-vdW-DF2": 1.25, "r²SCAN+rVV10": 1.3, "optB88-vdW": 1.34, "RPBE": 2.04}, {"member": "Ir(211)", "note": "The saddle's mode hardly changes the reacting Ir–C distance, so it's mainly another motion, such as a turn, a slide or an approach to the slab.", "rev-vdW-DF2": 1.41, "r²SCAN+rVV10": 1.53, "optB88-vdW": 1.35, "RPBE": 1.56}], "agreement": {"margin": 0.05, "all methods but RPBE": {"on_each_member's_sign": {"agree": 3, "disagree": 0}, "on_each_pair's_order": {"agree": 1, "disagree": 0, "too_close_to_tell": 2}}, "all methods": {"on_each_member's_sign": {"agree": 3, "disagree": 0}, "on_each_pair's_order": {"agree": 0, "disagree": 1, "too_close_to_tell": 2}}, "r²SCAN+rVV10 against rev-vdW-DF2": {"on_each_member's_sign": {"agree": 3, "disagree": 0}, "on_each_pair's_order": {"agree": 2, "disagree": 0, "too_close_to_tell": 1}, "mean_difference": 0.0667, "mean_absolute_difference_as_percent_of_the_mean_size": 4.8, "mean_absolute_difference_in_changes_between_members_as_percent_of_their_mean_size": 40.9}, "optB88-vdW against rev-vdW-DF2": {"on_each_member's_sign": {"agree": 3, "disagree": 0}, "on_each_pair's_order": {"agree": 2, "disagree": 0, "too_close_to_tell": 1}, "mean_difference": 0.01, "mean_absolute_difference_as_percent_of_the_mean_size": 3.6, "mean_absolute_difference_in_changes_between_members_as_percent_of_their_mean_size": 68.2}, "RPBE against rev-vdW-DF2": {"on_each_member's_sign": {"agree": 3, "disagree": 0}, "on_each_pair's_order": {"agree": 1, "disagree": 1, "too_close_to_tell": 1}, "mean_difference": 0.517, "mean_absolute_difference_as_percent_of_the_mean_size": 37.5, "mean_absolute_difference_in_changes_between_members_as_percent_of_their_mean_size": 290.9}}}]}